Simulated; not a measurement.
{"formula": "Zr6IrN4", "space_group": "Cmcm", "property": "Mössbauer parameters", "of": {"nucleus": "193Ir"}, "method": {"name": "r²SCAN", "program": "dft", "known_error": "These runs use's own PAW data, which differ from the ground state's."}, "notes": ["Spin–orbit coupling is left out, which can move the gradients at and beside Ir. In our tests it moved some heavy elements' by next to nothing, and Bi's in Bi₂Se₃ by over half."], "structure": {"cell": {"a": 3.296, "b": 11.065, "c": 17.258}, "sites": [["Zr", "4a", 0, 0, 0], ["Zr", "4c", 0, 0.1526, 0.25], ["Zr", "8f", 0, 0.2752, 0.5795], ["Zr", "8f", 0, 0.4596, 0.1514], ["Ir", "4c", 0, 0.8381, 0.25], ["N", "8f", 0, 0.0953, 0.1197], ["N", "8f", 0, 0.3625, 0.0389]], "relaxed_in": "r²SCAN", "starting_structure": "a calculated one from the Alexandria database"}, "values": {"sites": {"Ir": {"isomer_shift_mm_per_s": 2.38, "quadrupole_splitting_mm_per_s": 5.67, "Vzz_1e21_V_per_m2": 35.2, "asymmetry": 0.51, "Vzz_axis": "along a"}}}, "ground_state": {"method": "r²SCAN", "program": "dft", "energy_above_hull_meV_per_atom": 18, "magnetic_order": "none"}, "notes_on_the_results": {"notes": ["The parameters are for atoms at rest. Velocities are for the γ ray of 73 keV. The splitting has the sign of eQVzz, for the ground level's tabulated quadrupole moment Q of +751 mb (Stone, IAEA, INDC(NDS)-0833, 2021).", "By Löwdin's projections in the DFT code, Ir's d orbitals hold 7.96 electrons, and dxy + dx²−y² − (dxz + dyz)/2 − dz² is +0.01, with z along the axis of Vzz. These counts move charge from anions to cations, so they compare only between sites with like neighbours, and to about 0.03 electron. A positive imbalance makes Vzz more positive, but uneven p orbitals, which aren't counted, often outweigh it.", "The isomer shift is against Ir metal, from the density at the nucleus by a straight line that is fitted to the measured shifts of 7 sites. So few sites make the known error itself unsure, and five of them are complex ions, which we calculated in salts of our own choice."]}, "run_times": {"this_property": ["r²SCAN single point with electric field gradients (22 atoms, 588 k-points): 2.5 min on 4 vCPUs (Intel Xeon).", "r²SCAN single point with electric field gradients on a coarser k-mesh as a check (22 atoms, 300 k-points): 55 s on 4 vCPUs (Intel Xeon).", "r²SCAN single point (22 atoms, 300 k-points): 18 s on 16 vCPUs (AMD EPYC).", "Together these used 18 vCPU-minutes."]}}